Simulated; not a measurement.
{"formula": "CuGaSe2", "space_group": "I-42d", "property": "phonon-limited carrier mobility", "of": {"carriers": "electrons"}, "method": {"name": "An attempt at the Boltzmann equation with all phonons and electron–phonon matrix elements in PBEsol at the structure given", "program": "ABINIT 10.8.3"}, "notes": ["The remaining notes are on the crystal's structure and ground state.", "r²SCAN puts Cu's and Ag's filled d levels too high, so such a compound's gap is typically 0.6 to 1.1 eV too narrow, and can close."], "caution": "Some of these results are doubtful; see the notes after them.", "structure": {"cell": {"a": 5.608, "c": 11.097}, "sites": [["Cu", "4a", 0, 0, 0], ["Ga", "4b", 0, 0, 0.5], ["Se", "8d", 0.2464, 0.25, 0.125]], "relaxed_in": "r²SCAN", "starting_structure": "a measured one from the Crystallography Open Database"}, "values": {"drift_mobility_300K_cm2_per_V_s": null}, "ground_state": {"method": "r²SCAN", "program": "our DFT code", "energy_above_hull_meV_per_atom": 0, "magnetic_order": "none"}, "notes_on_the_results": {"notes": ["No value is given, since we calculate the scattering in PBEsol, in which this crystal's valence and conduction bands overlap or lie under 0.1 eV apart, or else meet once spin–orbit coupling is added."], "on_the_method": {"known_error": "It leaves out defects, dopants, polarons and two-phonon scattering, and our tests, in which ten mobilities came out 0.7 to 3.2 times those measured, had no run that failed a check, as this one did."}}, "run_times": {"this_property": ["ABINIT, PBEsol search for band valleys with its ground state (8 atoms): 10 min on 32 vCPUs (AMD EPYC)."]}}